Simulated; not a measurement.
{"series": "S replaced by O, on a monolayer of WS₂", "what_changes": "the coverage", "about": "These values are gathered from the members' own records, and the series may have further members that aren't given here. A pair of members is compared in the methods that have both. The methods disagree on it if two put it in opposite orders, each by more than any stated margin, and it's otherwise too close to tell if one is within that margin. Signs are counted likewise. A percentage is null where the mean size is within the margin. Agreement between methods doesn't show that they're right.", "quantities": [{"quantity": "the mean energy of S(surface) + H₂O(g) → O(surface) + H₂S(g), in eV", "methods_and_checks": ["r²SCAN+rVV10, on the lowest structures that a search on learned potentials and DFT's relaxations found. A mean or a change counts from the starting surface. RPBE, rev-vdW-DF2 and HSE06 are single points on the r²SCAN+rVV10 structures and lattice, and of those only rev-vdW-DF2 has dispersion. The cell keeps the untreated lattice, so a modified layer can be strained. Energies have no zero-point, thermal or spin–orbit terms, and none is a barrier. These values haven't been checked against measurements."], "members": [{"member": "0.7 per nm², or 1/16 for each (1×1) cell of the unreconstructed face", "note": "The added atoms lie on the surface, and break none of its back bonds.", "r²SCAN+rVV10": 0.96, "RPBE": 0.75, "rev-vdW-DF2": 0.95, "HSE06": 1.2}, {"member": "2.9 per nm², or 1/4 for each (1×1) cell of the unreconstructed face", "note": "The added atoms lie on the surface, and break none of its back bonds.", "r²SCAN+rVV10": 1.02, "RPBE": 0.8, "rev-vdW-DF2": 1.0, "HSE06": 1.25}, {"member": "5.7 per nm², or 1/2 for each (1×1) cell of the unreconstructed face", "note": "The added atoms lie on the surface, and break none of its back bonds.", "r²SCAN+rVV10": 1.11, "RPBE": 0.88, "rev-vdW-DF2": 1.08, "HSE06": 1.33}, {"member": "8.6 per nm², or 3/4 for each (1×1) cell of the unreconstructed face", "note": "The added atoms lie on the surface, and break none of its back bonds.", "r²SCAN+rVV10": 1.22, "RPBE": 0.98, "rev-vdW-DF2": 1.17, "HSE06": 1.43}, {"member": "11.5 per nm², or 1 for each (1×1) cell of the unreconstructed face", "note": "The added atoms lie on the surface, and break none of its back bonds.", "r²SCAN+rVV10": 1.33, "RPBE": 1.07, "rev-vdW-DF2": 1.26, "HSE06": 1.53}], "agreement": {"margin": 0.03, "all methods": {"on_each_member's_sign": {"agree": 5, "disagree": 0}, "on_each_pair's_order": {"agree": 10, "disagree": 0}}, "RPBE against r²SCAN+rVV10": {"on_each_member's_sign": {"agree": 5, "disagree": 0}, "on_each_pair's_order": {"agree": 10, "disagree": 0}, "mean_difference": -0.232, "mean_absolute_difference_as_percent_of_the_mean_size": 20.6, "mean_absolute_difference_in_changes_between_members_as_percent_of_their_mean_size": 12.8}, "rev-vdW-DF2 against r²SCAN+rVV10": {"on_each_member's_sign": {"agree": 5, "disagree": 0}, "on_each_pair's_order": {"agree": 10, "disagree": 0}, "mean_difference": -0.036, "mean_absolute_difference_as_percent_of_the_mean_size": 3.2, "mean_absolute_difference_in_changes_between_members_as_percent_of_their_mean_size": 16.0}, "HSE06 against r²SCAN+rVV10": {"on_each_member's_sign": {"agree": 5, "disagree": 0}, "on_each_pair's_order": {"agree": 10, "disagree": 0}, "mean_difference": 0.22, "mean_absolute_difference_as_percent_of_the_mean_size": 19.5, "mean_absolute_difference_in_changes_between_members_as_percent_of_their_mean_size": 10.6}}}, {"quantity": "the rise of the vacuum level over the slab's inside, in eV", "methods_and_checks": ["r²SCAN+rVV10, on the lowest structures that a search on learned potentials and DFT's relaxations found. A mean or a change counts from the starting surface. RPBE, rev-vdW-DF2 and HSE06 are single points on the r²SCAN+rVV10 structures and lattice, and of those only rev-vdW-DF2 has dispersion. The cell keeps the untreated lattice, so a modified layer can be strained. Energies have no zero-point, thermal or spin–orbit terms, and none is a barrier. These values haven't been checked against measurements."], "members": [{"member": "0.7 per nm², or 1/16 for each (1×1) cell of the unreconstructed face", "r²SCAN+rVV10": 0.06, "RPBE": 0.06, "rev-vdW-DF2": 0.06, "HSE06": 0.07}, {"member": "2.9 per nm², or 1/4 for each (1×1) cell of the unreconstructed face", "r²SCAN+rVV10": 0.26, "RPBE": 0.25, "rev-vdW-DF2": 0.25, "HSE06": 0.29}, {"member": "5.7 per nm², or 1/2 for each (1×1) cell of the unreconstructed face", "r²SCAN+rVV10": 0.58, "RPBE": 0.55, "rev-vdW-DF2": 0.56, "HSE06": 0.64}, {"member": "8.6 per nm², or 3/4 for each (1×1) cell of the unreconstructed face", "r²SCAN+rVV10": 0.94, "RPBE": 0.88, "rev-vdW-DF2": 0.92, "HSE06": 1.03}, {"member": "11.5 per nm², or 1 for each (1×1) cell of the unreconstructed face", "r²SCAN+rVV10": 1.33, "RPBE": 1.22, "rev-vdW-DF2": 1.32, "HSE06": 1.48}], "agreement": {"margin": 0.03, "all methods": {"on_each_member's_sign": {"agree": 5, "disagree": 0}, "on_each_pair's_order": {"agree": 10, "disagree": 0}}, "RPBE against r²SCAN+rVV10": {"on_each_member's_sign": {"agree": 5, "disagree": 0}, "on_each_pair's_order": {"agree": 10, "disagree": 0}, "mean_difference": -0.042, "mean_absolute_difference_as_percent_of_the_mean_size": 6.6, "mean_absolute_difference_in_changes_between_members_as_percent_of_their_mean_size": 8.4}, "rev-vdW-DF2 against r²SCAN+rVV10": {"on_each_member's_sign": {"agree": 5, "disagree": 0}, "on_each_pair's_order": {"agree": 10, "disagree": 0}, "mean_difference": -0.012, "mean_absolute_difference_as_percent_of_the_mean_size": 1.9, "mean_absolute_difference_in_changes_between_members_as_percent_of_their_mean_size": 1.6}, "HSE06 against r²SCAN+rVV10": {"on_each_member's_sign": {"agree": 5, "disagree": 0}, "on_each_pair's_order": {"agree": 10, "disagree": 0}, "mean_difference": 0.068, "mean_absolute_difference_as_percent_of_the_mean_size": 10.7, "mean_absolute_difference_in_changes_between_members_as_percent_of_their_mean_size": 10.6}}}, {"quantity": "the energy to take off WO₃(g), in eV", "methods_and_checks": ["r²SCAN+rVV10. Each value is one local removal from the lowest structure that a search found, with ligands from within 5 Å. What stays behind was only relaxed, so a value is an upper bound, and can jump by several eV between members with the atom that was within reach and how well its hole heals. All the methods share those structures, so their agreement doesn't make such a jump a trend in etching. None has been checked against a measurement. RPBE, rev-vdW-DF2 and HSE06 are single points on the r²SCAN+rVV10 structures and lattice, and of those only rev-vdW-DF2 has dispersion. The cell keeps the untreated lattice, so a modified layer can be strained. Energies have no zero-point, thermal or spin–orbit terms, and none is a barrier."], "members": [{"member": "2.9 per nm², or 1/4 for each (1×1) cell of the unreconstructed face", "note": "Bonds cut: 6 W–S and 9 W–O. It had none of its 3 ligands, and took 3 from other atoms.", "r²SCAN+rVV10": 16.51, "RPBE": 13.2, "rev-vdW-DF2": 15.4, "HSE06": 16.16}, {"member": "5.7 per nm², or 1/2 for each (1×1) cell of the unreconstructed face", "note": "Bonds cut: 4 W–S and 7 W–O. It had 2 of its 3 ligands, and took 1 from other atoms. Its own record lists a doubt.", "r²SCAN+rVV10": 13.62, "RPBE": 10.71, "rev-vdW-DF2": 12.74, "HSE06": 13.09}, {"member": "8.6 per nm², or 3/4 for each (1×1) cell of the unreconstructed face", "note": "Bonds cut: 3 W–S and 6 W–O. It had 3 of its 3 ligands already. Its own record lists a doubt.", "r²SCAN+rVV10": 12.4, "RPBE": 9.84, "rev-vdW-DF2": 11.66, "HSE06": 11.66}, {"member": "11.5 per nm², or 1 for each (1×1) cell of the unreconstructed face", "note": "Bonds cut: 3 W–S and 6 W–O. It had 3 of its 3 ligands already. Its own record lists a doubt.", "r²SCAN+rVV10": 12.41, "RPBE": 10.09, "rev-vdW-DF2": 11.73, "HSE06": 11.66}], "agreement": {"margin": 0.03, "all methods": {"on_each_member's_sign": {"agree": 4, "disagree": 0}, "on_each_pair's_order": {"agree": 5, "disagree": 0, "too_close_to_tell": 1}}, "RPBE against r²SCAN+rVV10": {"on_each_member's_sign": {"agree": 4, "disagree": 0}, "on_each_pair's_order": {"agree": 5, "disagree": 0, "too_close_to_tell": 1}, "mean_difference": -2.78, "mean_absolute_difference_as_percent_of_the_mean_size": 20.2, "mean_absolute_difference_in_changes_between_members_as_percent_of_their_mean_size": 24.5}, "rev-vdW-DF2 against r²SCAN+rVV10": {"on_each_member's_sign": {"agree": 4, "disagree": 0}, "on_each_pair's_order": {"agree": 5, "disagree": 0, "too_close_to_tell": 1}, "mean_difference": -0.853, "mean_absolute_difference_as_percent_of_the_mean_size": 6.2, "mean_absolute_difference_in_changes_between_members_as_percent_of_their_mean_size": 10.6}, "HSE06 against r²SCAN+rVV10": {"on_each_member's_sign": {"agree": 4, "disagree": 0}, "on_each_pair's_order": {"agree": 5, "disagree": 0, "too_close_to_tell": 1}, "mean_difference": -0.593, "mean_absolute_difference_as_percent_of_the_mean_size": 4.3, "mean_absolute_difference_in_changes_between_members_as_percent_of_their_mean_size": 10.4}}}, {"quantity": "the energy to take off SO₂(g), in eV", "methods_and_checks": ["r²SCAN+rVV10. Each value is one local removal from the lowest structure that a search found, with ligands from within 5 Å. What stays behind was only relaxed, so a value is an upper bound, and can jump by several eV between members with the atom that was within reach and how well its hole heals. All the methods share those structures, so their agreement doesn't make such a jump a trend in etching. None has been checked against a measurement. RPBE, rev-vdW-DF2 and HSE06 are single points on the r²SCAN+rVV10 structures and lattice, and of those only rev-vdW-DF2 has dispersion. The cell keeps the untreated lattice, so a modified layer can be strained. Energies have no zero-point, thermal or spin–orbit terms, and none is a barrier."], "members": [{"member": "2.9 per nm², or 1/4 for each (1×1) cell of the unreconstructed face", "note": "Bonds cut: 3 W–S and 6 W–O. It had none of its 2 ligands, and took 2 from other atoms.", "r²SCAN+rVV10": 9.84, "RPBE": 7.65, "rev-vdW-DF2": 9.29, "HSE06": 9.12}, {"member": "5.7 per nm², or 1/2 for each (1×1) cell of the unreconstructed face", "note": "Bonds cut: 6 W–O and 3 W–S. It had none of its 2 ligands, and took 2 from other atoms.", "r²SCAN+rVV10": 10.12, "RPBE": 8.06, "rev-vdW-DF2": 9.57, "HSE06": 9.39}, {"member": "8.6 per nm², or 3/4 for each (1×1) cell of the unreconstructed face", "note": "Bonds cut: 3 W–S and 6 W–O. It had none of its 2 ligands, and took 2 from other atoms.", "r²SCAN+rVV10": 10.27, "RPBE": 8.31, "rev-vdW-DF2": 9.71, "HSE06": 9.55}], "agreement": {"margin": 0.03, "all methods": {"on_each_member's_sign": {"agree": 3, "disagree": 0}, "on_each_pair's_order": {"agree": 3, "disagree": 0}}, "RPBE against r²SCAN+rVV10": {"on_each_member's_sign": {"agree": 3, "disagree": 0}, "on_each_pair's_order": {"agree": 3, "disagree": 0}, "mean_difference": -2.07, "mean_absolute_difference_as_percent_of_the_mean_size": 20.5, "mean_absolute_difference_in_changes_between_members_as_percent_of_their_mean_size": 53.5}, "rev-vdW-DF2 against r²SCAN+rVV10": {"on_each_member's_sign": {"agree": 3, "disagree": 0}, "on_each_pair's_order": {"agree": 3, "disagree": 0}, "mean_difference": -0.553, "mean_absolute_difference_as_percent_of_the_mean_size": 5.5, "mean_absolute_difference_in_changes_between_members_as_percent_of_their_mean_size": 2.3}, "HSE06 against r²SCAN+rVV10": {"on_each_member's_sign": {"agree": 3, "disagree": 0}, "on_each_pair's_order": {"agree": 3, "disagree": 0}, "mean_difference": -0.723, "mean_absolute_difference_as_percent_of_the_mean_size": 7.2, "mean_absolute_difference_in_changes_between_members_as_percent_of_their_mean_size": 2.3}}}]}